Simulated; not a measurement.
{"formula": "Sc2Co", "space_group": "I4/mcm", "property": "relaxed structure and ground state", "method": {"name": "vdW-DF3-opt2", "program": "VASP 6.6.1", "in_general": "The crystal is relaxed with density functional theory in VASP, a plane-wave PAW code, using vdW-DF3-opt2, a nonlocal van der Waals functional, with spin. DFT starts from a learned potential's guess (PET-MAD or PET-OMat) where that lies near the starting structure, and from the starting structure too where the guess goes far. A few collinear magnetic orders are tried wherever a moment survives, and the relaxation keeps the starting symmetry unless such an order lowers it. All this is at 0 K, for perfectly ordered crystals, without zero-point energy, spin–orbit coupling or a Hubbard U. VASP gives the energies, forces and stresses, and our own optimiser moves the atoms and the cell, with the stress corrected for the finite cutoff."}, "values": {"volume_Å3_per_atom": 18.04, "density_g_per_cm3": 4.57, "formation_energy_eV_per_atom": -0.287, "band_gap_eV": 0.0, "magnetic_order": "none"}, "structure": {"cell": {"a": 6.223, "c": 5.592}, "sites": [["Sc", "8h", 0.178, 0.678, 0], ["Co", "4a", 0, 0, 0.25]], "relaxed_in": "vdW-DF3-opt2", "starting_structure": "a measured one from the Crystallography Open Database", "before_relaxation": {"space_group": "I4/mcm", "cell": {"a": 6.377, "c": 5.618}, "sites": [["Sc", "8h", 0.1744, 0.6744, 0], ["Co", "4a", 0, 0, 0.25]]}}, "measured": ["Measured at an unlisted temperature: a = 6.377 Å and c = 5.618 Å (Havinga et al., Journal of the Less-Common Metals 27, 169, 1972; COD 1524513). The relaxed volume is 5.2% smaller. In the measured cell, the relaxed fractional coordinates put every atom within 0.04 Å of its measured place."], "notes_on_the_results": {"notes": ["Relaxed Sc₂Co: space group I4/mcm, 6 atoms in the primitive cell, 18.04 Å³ per atom, 4.57 g/cm³", "Neighbours: Sc has 4 Co at 2.68 Å and 11 Sc at 3.07 to 3.57 Å. Co has 8 Sc at 2.68 Å and 2 Co at 2.80 Å.", "Formation energy: −0.287 eV per atom, from hcp Sc (space group P6_3/mmc) and ferromagnetic hcp Co (space group P6_3/mmc).", "Magnetism: no moments. No lower state came from starting with parallel or opposed spins.", "Band gap (vdW-DF3-opt2): none, so it is a metal. The density of states at the Fermi level, averaged over about 0.1 eV, is 1.26 per eV per atom."]}, "run_times": {"this_calculation": ["VASP, vdW-DF3-opt2 single point, 16 runs: from 47 s (6 atoms, 45 k-points, spin-polarised, light settings) to 5.6 min (12 atoms, 108 k-points, spin-polarised, light settings) on 16 vCPUs, summing to 42 min.", "The learned potential PET-OMat, finite-difference Hessian to precondition DFT's relaxation (6 atoms): 7 s on 4 vCPUs (AMD EPYC).", "VASP, vdW-DF3-opt2 relaxation (6 atoms, 192 k-points, 3 steps): 3.9 min on 16 vCPUs (AMD EPYC).", "VASP, vdW-DF3-opt2 single point with band energies (6 atoms, 8×8×8 k-mesh, bands at 106 k-points): 2.6 min on 16 vCPUs (AMD EPYC).", "Together these used 13 vCPU-hours."]}}